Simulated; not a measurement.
{"formula": "Ra2CrN3", "space_group": "P-1", "property": "band gap", "method": {"name": "HSE06, without phonons or spin–orbit coupling, but for the values that name the coupling", "program": "dft", "known_error": "In our tests on eight compounds of Cr, Fe, Co or Ni without moments, HSE06's gap was always wider than the measured one, by 0.5 to 2.3 eV, about as much as it lay above plain r²SCAN's."}, "notes": ["HSE06's band edges were sought on its k-mesh, at points where the ground state's bands lie at or near their edges, and where its own levels pointed to a narrower gap. So a place that symmetry doesn't fix is usually taken from those bands, and is only rough.", "The change that spin–orbit coupling makes to the gap is from HSE06 made self-consistent with it.", "Coordinates of k are in the reciprocal axes of the conventional cell.", "The remaining notes are on the crystal's structure and ground state.", "Rough estimates, from structures that learned potentials relaxed, put some other structures of this formula higher, and DFT didn't calculate them.", "Nearly all the compounds of Ra from which the hull is built are copies of like elements' compounds, so a missing competing phase is likelier than usual."], "structure": {"cell": {"a": 6.113, "b": 6.421, "c": 7.198, "alpha": 72.99, "beta": 67.4, "gamma": 63.96}, "sites": [["Ra", "2i", 0.0823, 0.1842, 0.1665], ["Ra", "2i", 0.3389, 0.5585, 0.3074], ["Cr", "2i", 0.3691, 0.0554, 0.6723], ["N", "2i", 0.1507, 0.3316, 0.7264], ["N", "2i", 0.3186, 0.9268, 0.4961], ["N", "2i", 0.4013, 0.8554, 0.886]], "relaxed_in": "r²SCAN", "starting_structure": "a guess, made by putting other elements into another crystal's structure, with its cell estimated from like compounds, by learned potentials and a fit to DFT's volumes"}, "values": {"band_gap_eV": 1.75, "gap_type": "indirect", "valence_top_at": "zone-boundary point k = (0.5, 0, 0.5)", "conduction_bottom_at": "near k = (0.1, −0.26, 0.21)", "least_direct_gap_eV": 1.8, "least_direct_gap_at": "near k = (0.1, −0.26, 0.21)", "band_gap_with_spin_orbit_eV": 1.76, "least_direct_gap_with_spin_orbit_eV": 1.8}, "ground_state": {"method": "r²SCAN", "program": "dft", "energy_above_hull_meV_per_atom": 0, "band_gap_eV": 0.85, "band_gap_with_spin_orbit_eV": 0.86, "magnetic_order": "none"}, "run_times": {"this_property": ["HSE06 single point with band energies (12 atoms, 80 k-points, bands at 8 k-points): 29 s on 32 vCPUs (Intel Xeon).", "HSE06 single point with band energies (12 atoms, 18 k-points, bands at 2 k-points): 14 s on 16 vCPUs (Intel Xeon).", "HSE06+SOC single point with band energies (12 atoms, 18 k-points, bands at 2 k-points): 11 min on 32 vCPUs (Intel Xeon).", "Together these used 6.0 vCPU-hours."]}}